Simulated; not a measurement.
{"series": "Loss of NCO from Ge(NCO)Z3 as a radical, in the gas", "what_changes": "the ligand Z, which stays", "about": "These values are gathered from the members' own records, and the series may have further members that aren't given here. A pair of members is compared in the methods that have both. The methods disagree on it if two put it in opposite orders, each by more than any stated margin, and it's otherwise too close to tell if one is within that margin. Signs are counted likewise. A percentage is null where the mean size is within the margin. Agreement between methods doesn't show that they're right.", "quantities": [{"quantity": "the reaction's enthalpy at 298 K, in kJ/mol", "methods_and_checks": ["Single points, in Gaussian bases, on PBE0-D3(BJ) structures, with shared vibrational and spin–orbit terms. CCSD(T) is in a triple-zeta basis, with MP2's correction to quadruple zeta. A member may never have been made. The check that follows covers only the members that are marked as within it. On 36 measured main-group bond enthalpies (nearly all to H, halogens or alkyls, and none of them to Ga or In), ωB97M-V is off by a mean of 10 kJ/mol (3.1%), and passes the marks that were set beforehand."], "members": [{"member": "GeH3(NCO) (Z = H)", "ωB97M-V": 401.3, "PBE0-D3(BJ)": 400.5, "r²SCAN-D4": 388.4, "ωB97M(2)": 412.6, "CCSD(T)": 406.1}, {"member": "GeMe3(NCO) (Z = Me)", "ωB97M-V": 438.1, "PBE0-D3(BJ)": 434.9, "r²SCAN-D4": 424.1, "ωB97M(2)": 449.3, "CCSD(T)": 443.9}, {"member": "GeCl3(NCO) (Z = Cl)", "ωB97M-V": 374.0, "PBE0-D3(BJ)": 369.9, "r²SCAN-D4": 357.8, "ωB97M(2)": 390.8, "CCSD(T)": 387.6}, {"member": "Ge(NCO)4 (Z = NCO, isocyanato)", "ωB97M-V": 397.0, "PBE0-D3(BJ)": 390.0, "r²SCAN-D4": 374.6, "ωB97M(2)": 410.7, "CCSD(T)": 409.5}], "agreement": {"margin": 4.0, "all methods": {"on_each_member's_sign": {"agree": 4, "disagree": 0}, "on_each_pair's_order": {"agree": 5, "disagree": 0, "too_close_to_tell": 1}}, "PBE0-D3(BJ) against ωB97M-V": {"on_each_member's_sign": {"agree": 4, "disagree": 0}, "on_each_pair's_order": {"agree": 6, "disagree": 0}, "mean_difference": -3.78, "mean_absolute_difference_as_percent_of_the_mean_size": 0.9, "mean_absolute_difference_in_changes_between_members_as_percent_of_their_mean_size": 9.9}, "r²SCAN-D4 against ωB97M-V": {"on_each_member's_sign": {"agree": 4, "disagree": 0}, "on_each_pair's_order": {"agree": 6, "disagree": 0}, "mean_difference": -16.4, "mean_absolute_difference_as_percent_of_the_mean_size": 4.1, "mean_absolute_difference_in_changes_between_members_as_percent_of_their_mean_size": 15.6}, "ωB97M(2) against ωB97M-V": {"on_each_member's_sign": {"agree": 4, "disagree": 0}, "on_each_pair's_order": {"agree": 5, "disagree": 0, "too_close_to_tell": 1}, "mean_difference": 13.2, "mean_absolute_difference_as_percent_of_the_mean_size": 3.3, "mean_absolute_difference_in_changes_between_members_as_percent_of_their_mean_size": 9.8}, "CCSD(T) against ωB97M-V": {"on_each_member's_sign": {"agree": 4, "disagree": 0}, "on_each_pair's_order": {"agree": 5, "disagree": 0, "too_close_to_tell": 1}, "mean_difference": 9.17, "mean_absolute_difference_as_percent_of_the_mean_size": 2.3, "mean_absolute_difference_in_changes_between_members_as_percent_of_their_mean_size": 16.8}}}, {"quantity": "the length of the bond that breaks, in Å", "methods_and_checks": ["Relaxed in PBE0-D3(BJ), in the DFT code. On 33 measured gas-phase bond lengths, PBE0-D3(BJ) is off by a mean of 0.009 Å (0.5%), and passes the marks that were set beforehand."], "members": [{"member": "GeH3(NCO) (Z = H)", "PBE0-D3(BJ)": 1.831}, {"member": "GeMe3(NCO) (Z = Me)", "PBE0-D3(BJ)": 1.855}, {"member": "GeCl3(NCO) (Z = Cl)", "PBE0-D3(BJ)": 1.797}, {"member": "Ge(NCO)4 (Z = NCO, isocyanato)", "PBE0-D3(BJ)": 1.796}]}]}